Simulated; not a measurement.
{"formula": "Zr2Pt3Zn", "space_group": "P4mm", "property": "electric field gradients and quadrupole couplings", "method": {"name": "r²SCAN", "program": "dft", "known_error": "These runs use's own PAW data, which differ from the ground state's."}, "notes": ["The gradients are for atoms at rest. Vzz is the tensor's principal value of largest size. A coupling is the size of eQVzz/h, for the isotope's tabulated quadrupole moment Q (Stone, IAEA, INDC(NDS)-0833, 2021). A site's number counts its element's sites in the structure's order.", "Spin–orbit coupling is left out, which can move the gradients at and beside Pt. In our tests it moved some heavy elements' by next to nothing, and Bi's in Bi₂Se₃ by over half."], "caution": "Some of these results are doubtful; see the notes after them.", "structure": {"cell": {"a": 3.499, "c": 8.523}, "sites": [["Zr", "1a", 0, 0, 0], ["Zr", "1b", 0.5, 0.5, 0.481], ["Pt", "1a", 0, 0, 0.3326], ["Pt", "1a", 0, 0, 0.6723], ["Pt", "1b", 0.5, 0.5, 0.1355], ["Zn", "1b", 0.5, 0.5, 0.811]], "relaxed_in": "r²SCAN", "starting_structure": "a calculated one from the Open Quantum Materials Database"}, "values": {"sites": {"Zr1": {"Vzz_1e21_V_per_m2": -2.96, "asymmetry": 0.0, "isotope": "91Zr", "quadrupole_coupling_size_MHz": 12.6, "highest_NQR_line_MHz": 3.78}, "Zr2": {"Vzz_1e21_V_per_m2": 1.78, "asymmetry": 0.0, "isotope": "91Zr", "quadrupole_coupling_size_MHz": 7.56, "highest_NQR_line_MHz": 2.27}, "Pt1": {"Vzz_1e21_V_per_m2": -19.5, "asymmetry": 0.0, "Vzz_axis": "along c (along its bonds to Pt and Zr)"}, "Pt2": {"Vzz_1e21_V_per_m2": -8.92, "asymmetry": 0.0, "Vzz_axis": "along c (along its bonds to Pt and Zr)"}, "Pt3": {"Vzz_1e21_V_per_m2": -20.6, "asymmetry": 0.0, "Vzz_axis": "along c (along its bonds to Zn and Zr)"}, "Zn": {"Vzz_1e21_V_per_m2": -1.71, "asymmetry": 0.0, "isotope": "67Zn", "quadrupole_coupling_size_MHz": 5.04, "highest_NQR_line_MHz": 1.51}}}, "ground_state": {"method": "r²SCAN", "program": "dft", "energy_above_hull_meV_per_atom": 40, "magnetic_order": "none"}, "notes_on_the_results": {"notes": ["By Löwdin's projections in the DFT code, Pt1's d orbitals hold 8.98 electrons, and dxy + dx²−y² − (dxz + dyz)/2 − dz² is +0.02, with z along the axis of Vzz; Pt2's d orbitals hold 9.10 electrons, and dxy + dx²−y² − (dxz + dyz)/2 − dz² is +0.09, with z along the axis of Vzz; Pt3's d orbitals hold 8.94 electrons, and dxy + dx²−y² − (dxz + dyz)/2 − dz² is +0.02, with z along the axis of Vzz. These counts move charge from anions to cations, so they compare only between sites with like neighbours, and to about 0.03 electron. A positive imbalance makes Vzz more positive, but uneven p orbitals, which aren't counted, often outweigh it.", "The gradient at Pt1, Pt2 and Pt3 is what is left of large parts that cancel.", "At Zr1, Zr2 and Zn, a coarser mesh of k-points may change the gradient by up to a quarter, or by 0.04 × 10²¹ V/m² where it is small.", "We haven't compared a gradient at Pt1, Pt2 and Pt3 with measurement, so the known error doesn't cover it."]}, "run_times": {"this_property": ["r²SCAN single point with electric field gradients (6 atoms, 3,888 k-points): 39 s on 4 vCPUs (Intel Xeon).", "r²SCAN single point with electric field gradients on a coarser k-mesh as a check (6 atoms, 1,690 k-points): 34 s on 4 vCPUs (Intel Xeon).", "r²SCAN single point (6 atoms, 784 k-points): 38 s on 4 vCPUs (AMD EPYC).", "Together these used 7.4 vCPU-minutes."]}}